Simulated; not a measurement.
{"formula": "TiCo3Al2", "space_group": "Cmmm", "property": "magnetocrystalline anisotropy and orbital moments", "method": {"name": "r²SCAN with spin–orbit coupling, in the projected form, by second variation, summed by tetrahedra, without the spins' canting", "program": "dft", "known_error": "On 20 ferromagnetic metals in our tests, given their measured structures and orders, it had the measured easy direction for 16 and the anisotropy constant within a factor of two for 10, but another order can reverse its sign. r²SCAN has no unique form for spins that can tilt. On 60 random magnets with small cells, in the DFT code but with smearing, older PAW data and coarser k-meshes, the spin–orbit part in its multicollinear form, which we trust less, differed from the projected form's by a median of 21%, and had the other sign for 6."}, "notes": ["The anisotropy is for 0 K, and includes the dipolar energy. We haven't tested the orbital moments against measurements.", "The remaining notes are on the crystal's structure and ground state.", "r²SCAN puts the magnetic metals Cr, Fe and Co too low in energy beside many of their compounds, so one that has been made can seem unstable, most of all where that element is among its competing phases.", "r²SCAN can give a metal moments that are too large, or that the real one lacks, and can choose the wrong order."], "structure": {"cell": {"a": 4.127, "b": 12.394, "c": 5.651}, "sites": [["Ti", "4i", 0, 0.1622, 0], ["Co", "4k", 0, 0, 0.2543], ["Co", "8n", 0, 0.3325, 0.2497], ["Al", "2b", 0.5, 0, 0], ["Al", "2c", 0.5, 0, 0.5], ["Al", "4j", 0, 0.1674, 0.5]], "relaxed_in": "r²SCAN", "starting_structure": "a calculated one from the Alexandria database"}, "values": {"anisotropy_constant_MJ_per_m3": 0.0095, "anisotropy_energy_meV_per_magnetic_atom": 0.0014, "easy_axis": "a", "hard_axis": "c", "direction_is_clear_of_the_k_point_error": false, "orbital_moments_μB": {"spins along a": {"Co1": 0.031, "Co2": 0.032}, "spins along b": {"Co1": 0.031, "Co2": 0.031}}}, "ground_state": {"method": "r²SCAN", "program": "dft", "energy_above_hull_meV_per_atom": 45, "magnetic_order": "antiferromagnetic"}, "notes_on_the_results": {"notes": ["In the calculated order, spins are opposed in all of the Co1–Co1 pairs at 2.78 Å and in all of the Co2–Co2 pairs at 2.83 Å. An element's sites are numbered as they come in the structure. The real crystal's pattern can be another.", "Spin–orbit coupling is added to the collinear state by second variation. In r²SCAN the spin moments within atomic spheres are Co1 ±0.93, Co2 ±0.96 μB.", "The easiest direction comes out as a. Spins along b cost 0.0014 meV per magnetic atom more, and along c, the hardest, 0.0318. The barrier between the first two is K = 0.009 MJ/m³, to within about 0.081 from the k-points and how they are summed. K is too near its error, so which direction is easier isn't settled.", "In meV per magnetic atom, the energy along b less that along a is made of +0.0014 from spin–orbit coupling in second variation with smearing, +0.0000 from removing the smearing and +0.0000 from the dipolar fields between the atoms (without a sample's shape). Half the change in each element's spin–orbit energy is Ti +0.0010, Co +0.0004, Al −0.0001. That splits what two elements cause together equally between them, and would add up to the first part if second order were exact.", "Orbital moments are means over a site's atoms, projected on orthogonalised (Löwdin) atomic orbitals, in second variation, and positive where parallel to the atom's spin.", "The dipolar part is summed over the spin density of the run without spin–orbit coupling. It leaves out each atom's field on itself, taking an atom to be all the points that lie nearest to it.", "In its projected form, r²SCAN sees the spin density only along the direction that is being tested, so a tilt of the spins away from that direction has no exchange field. Symmetry lets the spins cant when they lie along some of these directions. The projected form leaves out the energy of that canting, which can exceed the whole anisotropy, and reverse its sign.", "The finest k-mesh has 8,505 points. The directions' energies are summed on it by tetrahedra, which have no smearing but converge more slowly with the k-mesh. The density, the spin and orbital moments and the elements' shares have a Gaussian smearing of 0.1 eV. The PAW data and the cutoff, of 561 eV, are the defaults of the DFT code."]}, "run_times": {"this_property": ["r²SCAN single point (12 atoms, 315 k-points, spin-polarised): 69 s on 4 vCPUs (Intel Xeon).", "NumPy and SciPy, dipolar sum over the spin density: 7 s on 4 vCPUs (Intel Xeon).", "r²SCAN single point with force-theorem magnetic anisotropy, continued from the converged state, 2 runs (12 atoms, 315 k-points, spin-polarised): 10 min (2,520-point k-mesh for the non-self-consistent bands) and 25 min (8,505-point k-mesh for the non-self-consistent bands) on 4 vCPUs (Intel Xeon).", "Together these used 2.4 vCPU-hours."]}}